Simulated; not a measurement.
{"formula": "V5Cr4Fe", "space_group": "P4/mmm", "property": "magnetic ground state among collinear orders", "method": {"name": "r²SCAN", "program": "dft", "known_error": "On metals of V to Ni other than oxides and halides in our tests, it told rightly whether a magnet has a net moment or is an antiferromagnet in 82 of 96, made strong magnets' net moments 14% too large on average, and gave moments to 13 of 22 that have no magnetic order. Its competing phases and elements may have used any of our builds. Put on one zero, their energies agreed within 0.13 meV per atom in nine of ten, but about one magnetic run in fifty ended in another state."}, "notes": ["The moments are spins alone, and a site's is that within a sphere whose radius is about 0.4 of its atom's shortest bond.", "A label such as V1 counts that element's sites, in the structure's order.", "Moments that are too large can reverse the polarisation's sign, as they do in iron.", "r²SCAN puts the magnetic metals Cr, Fe and Co too low in energy beside many of their compounds, so one that has been made can seem unstable, most of all where that element is among its competing phases.", "In our tests r²SCAN made most magnetic metals' net moments too large, a few by over half. A weak moment can be several times too large, and even a large one may not be real."], "caution": "Some of these results are doubtful; see the notes after them.", "values": {"magnetic_order": "ferrimagnetic", "kind_of_order_is_decided_in_this_method": true, "net_moment_μB_per_formula_unit": 2.52, "magnetisation_T": 0.23, "site_moments_μB": {"V1": -0.98, "V2": -1.07, "V3": -1.31, "Cr1": 1.67, "Cr2": 1.68, "Fe": 2.22}, "spin_polarisation_at_fermi_level_percent": -63, "list_of_orders": [{"order": "the ground state's order (spins opposed in all of the Cr2–V3 pairs at 2.53 Å, all of the Fe–V3 pairs at 2.54 Å, all of the Cr1–V2 pairs at 2.54 Å, all of the Cr2–V2 pairs at 2.56 Å and none of the Fe–Fe pairs at 2.95 Å)", "energy_meV_per_magnetic_atom": 0}, {"order": "spins opposed in all of the Cr2–V3 pairs at 2.53 Å, all of the Fe–V3 pairs at 2.54 Å, none of the Cr1–V2 pairs at 2.54 Å, all of the Cr2–V2 pairs at 2.56 Å and none of the Fe–Fe pairs at 2.95 Å (0.2 to 1.3 μB on V and 1.2 μB on Cr)", "energy_meV_per_magnetic_atom": 18.5}, {"order": "spins opposed in all of the Cr2–V3 pairs at 2.53 Å, all of the Fe–V3 pairs at 2.54 Å, none of the Cr1–V2 pairs at 2.54 Å, all of the Cr2–V2 pairs at 2.56 Å and none of the Fe–Fe pairs at 2.95 Å (0.2 to 1.3 μB on V and 1.1 to 1.4 μB on Cr)", "energy_meV_per_magnetic_atom": 18.5}]}, "structure": {"cell": {"a": 2.947, "c": 14.618}, "sites": [["V", "1a", 0, 0, 0], ["V", "2g", 0, 0, 0.2003], ["V", "2g", 0, 0, 0.4005], ["Cr", "2h", 0.5, 0.5, 0.1007], ["Cr", "2h", 0.5, 0.5, 0.3024], ["Fe", "1d", 0.5, 0.5, 0.5]], "relaxed_in": "r²SCAN", "starting_structure": "a calculated one from the Open Quantum Materials Database"}, "ground_state": {"method": "r²SCAN", "program": "dft", "energy_above_hull_meV_per_atom": 14}, "notes_on_the_results": {"notes": ["By their coarse meshes of k-points, the list's energies can be several meV off.", "The polarisation is averaged over about 0.1 eV, and is negative since it favours the minority spin.", "Spins are opposed in all of the Cr2–V3 pairs at 2.53 Å and in all of the Fe–V3 pairs at 2.54 Å.", "This is the lowest state found from 95 collinear starts. The list's distances and energies, per V or Cr or Fe atom, are from rougher runs with fewer k-points, on the structure relaxed from parallel spins. Some spins of a parallel start turned over by themselves, so there is no relaxed parallel state to compare with. The list leaves out further states, from +18.5 up."]}}